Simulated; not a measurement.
{"formula": "RbNa2TmF6", "space_group": "R3", "property": "point defect", "of": {"defect": "Ba on Rb's site"}, "method": {"name": "HSE06 supercell at one k-point, with the atoms held where r²SCAN left them after a search in PBEsol, and corrected for its size", "program": "VASP 6.6.1, with our DFT code for the band gap and the permittivities, and pydefect 0.10.1 for the correction"}, "notes": ["Charges from +1 to −1 were calculated, in a supercell of 60 atoms whose images lie 10.5 Å apart. There, at one mean-value k-point, away from Γ, VASP relaxed twelve defect structures with PBEsol, and then, with r²SCAN, the best at each charge that the defect held. A relaxation stops, often at its first step in the second functional, once it is predicted to gain under 4 meV more in the first or 8 meV in the second, and that gain is counted. One that runs out of steps may have up to 50 meV left. The size correction (after Kumagai and Oba) uses a static permittivity of 4.9 to 5.9 by axis.", "Only the nearest neighbours are listed, so longer bonds may be left out.", "The remaining notes are on the crystal's structure and ground state.", "Tm is calculated as trivalent, with its 4f electrons held in the core, so their moment and levels are left out. Its PAW file is pslibrary's, regenerated with an added f projector that was set by agreement with VASP.", "Tm's empty 4f level may really lie below the conduction band, and narrow the gap.", "The gap in r²SCAN is usually too narrow, unless a real 4f level lies inside it."], "caution": "Some of these results are doubtful; see the notes after them.", "structure": {"cell": {"a": 5.939, "c": 15.835}, "sites": [["Rb", "3a", 0, 0, 0], ["Na", "3a", 0, 0, 0.2176], ["Na", "3a", 0, 0, 0.7309], ["Tm", "3a", 0, 0, 0.5267], ["F", "9b", 0.0112, 0.3436, 0.1335], ["F", "9b", 0.1182, 0.7482, 0.2845]], "relaxed_in": "r²SCAN", "starting_structure": "a calculated one from the Alexandria database"}, "values": {"host_band_gap_eV": 8.53, "stable_charges": [1, 0], "further_charges_may_be_stable": true, "transition_levels": [{"charges": "+1/0", "above_valence_band_eV": null, "below_conduction_band_eV": null}]}, "ground_state": {"method": "r²SCAN", "program": "our DFT code", "energy_above_hull_meV_per_atom": 58, "magnetic_order_without_4f_moments": "none"}, "notes_on_the_results": {"notes": ["VASP then ran HSE06 on two of the defect's structures and on the perfect cell, with the atoms held. Those are the states that were stable in r²SCAN or might become so, and the hybrid hasn't tested any other charge. The valence-band top is the perfect cell's highest level, moved by r²SCAN's step from its k-point to the true top, and the gap of 8.5 eV is HSE06's by our DFT code. The 4f electrons of Tm are held in the core, so any band edge, level or trapping that they would bring is left out.", "As the Fermi level rises through the gap, the defect's charge goes from +1 to 0. (+1/0) isn't settled: at a charge of 0, the study in r²SCAN, with self-interaction taken out, traps its electron, and the hybrid binds it less than that study does, and by under 0.6 eV if at all, on a structure from that study. It isn't known whether the defect can turn negative.", "Counting from the valence-band top, the study from r²SCAN's energies, in the same gap, has (+1/0) at 7.29 eV. That study's energy at a charge of 0 isn't plain r²SCAN's, whose self-interaction tends to spread a carrier. The trapped electron's energy is taken from its orbital, as calculated in the same structure without that carrier.", "At a charge of +1, it has 6 F at 2.58 to 2.75 Å, where Rb had 6 F at 2.69 to 2.92 Å.", "With self-interaction taken out, the study in r²SCAN traps an electron 1.24 eV from the conduction-band bottom, at a charge of 0. Methods can differ by half an eV or more on such a carrier, even on one structure.", "These further numbers aren't settled. A state at a charge of 0 isn't counted, since a carrier is bound less than in r²SCAN with its self-interaction taken out. If it is counted, then by HSE06's own states, at +1 and 0, (+1/0) lies 0.26 eV below the conduction-band bottom.", "No starting structure put a second electron into the first one's distortion, so a state with two may lie lower than any here, which would deepen its level or add one.", "HSE06 often makes so wide a gap too narrow, by a few tenths of an eV or, in the widest, by over 2 eV, so levels may lie further from one edge or both than is given, and one just inside the true gap may be missed."], "on_the_method": {"known_error": "Twenty donors' levels were 0.13 eV from measured ones on average, but the eight deeper than 0.1 eV were 0.3 off and the worst 1.2."}}, "run_times": {"this_property": ["Our DFT code, r²SCAN single point (10 atoms, 4×4×4 k-mesh): 9 s on 4 vCPUs (Intel Xeon).", "Our DFT code, HSE06 single point with band energies (10 atoms, 50 k-points, bands at 1 k-point): 34 s on 16 vCPUs (Intel Xeon).", "Our DFT code, r²SCAN single point with band energies (10 atoms, 5×5×5 k-mesh, bands at 4 k-points): 14 s on 4 vCPUs (Intel Xeon).", "Our DFT code, r²SCAN DFPT Γ-point phonons, permittivity and Born charges with their ground state (10 atoms, 4×4×4 k-mesh): 2.7 min on 16 vCPUs (Intel Xeon).", "pydefect, finite-size charge corrections, 19 runs: 2 s each on 4 vCPUs, summing to 38 s.", "Its runs, timed or not, include those on the perfect crystal, and the semilocal search for the defect's structures."]}}